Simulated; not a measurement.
{"formula": "Sr5BiAs2", "space_group": "I4/mcm", "property": "orbital make-up of the electronic states", "method": {"name": "r²SCAN+rVV10, with Löwdin's projections of the states", "program": "our DFT code", "known_error": "In our tests on 61 crystals, our DFT code and VASP agreed within 0.05 eV on a centre and 1 point on a share nine times in ten, but another choice of orbitals often changes a share by 10 to 60% of itself, and typically moves a centre by 0.1 eV, or by 0.3 for an early metal's d and 0.7 for a metal's p."}, "notes": ["Our DFT code projects the states on free atoms' orbitals, made orthogonal by Löwdin's method, and our own script averages over energy, so counts and shares are approximate.", "A shell's centre is the mean energy of the middle 80% of its filled states, over all its element's atoms, and its marks are the means around their 10% and 90% points. Its count includes its share of the bonds, so a formally empty shell has one too.", "Energies are from the valence-band top, and states are counted down to −17 eV. A shell may have gaps between its marks, so its centre is a mean and needn't be a level. Weight in a distant band can pull a mark far out, and the centre too.", "The shares of the highest filled and the lowest empty state are means over any states that are degenerate with them. Those within 0.3 eV can differ, since a flatter band nearby can outweigh that state.", "The rest of the states lies in shells that aren't named, such as most elements' outer s, or in no orbital, as between the atoms. Most metals' empty p shells aren't projected on, so their neighbours' counts and shares take in part of that weight.", "The empty d shell of Sr is projected on for the shares, and not for the counts.", "The d shell of Sr is wide enough to take in part of the neighbours' states, so its weight in the filled states can be too high.", "These states are calculated without spin–orbit coupling, which would split Bi 6p.", "The remaining notes are on the crystal's structure and ground state.", "Without spin–orbit coupling, the gap in r²SCAN+rVV10 of a compound of Pb, Bi or Po can be far wider than the real one, as it is in PbTe and Bi₂Te₃.", "r²SCAN+rVV10 can choose the wrong magnetic order, or give one to a crystal that really has none."], "caution": "The crystal's structure or ground state is in some doubt; see the notes after the results.", "structure": {"cell": {"a": 8.579, "c": 14.663}, "sites": [["Sr", "4c", 0, 0, 0], ["Sr", "16l", 0.1512, 0.6512, 0.1335], ["Bi", "4a", 0, 0, 0.25], ["As", "8h", 0.3433, 0.8433, 0]], "relaxed_in": "r²SCAN+rVV10", "starting_structure": "a guess, made by putting other elements into another crystal's structure, and relaxing or resizing it with learned potentials"}, "values": {"filled_shells": {"Bi 6s": {"electrons_per_atom": 1.8, "centre_eV": -10.32, "lower_mark_eV": -10.4, "upper_mark_eV": -10.1}, "Bi 6p": {"electrons_per_atom": 4.9, "centre_eV": -1.76, "lower_mark_eV": -2.8, "upper_mark_eV": -1.2}, "As 4s": {"electrons_per_atom": 1.8, "centre_eV": -9.92, "lower_mark_eV": -10.1, "upper_mark_eV": -9.4}, "As 4p": {"electrons_per_atom": 5.0, "centre_eV": -1.88, "lower_mark_eV": -2.9, "upper_mark_eV": -1.0}}, "shares_within_0.3_eV_of_the_valence_band_top_percent": {"Sr 4d": 47, "As 4p": 19, "Bi 6p": 6, "As 4s": 1, "the rest": 26}, "shares_within_0.3_eV_of_the_conduction_band_bottom_percent": {"Sr 4d": 60, "As 4p": 4, "Bi 6s": 2, "Bi 6p": 2, "As 4s": 2, "the rest": 30}, "shares_of_the_highest_filled_state_percent": {"Sr 4d": 54, "As 4p": 17, "Bi 6p": 4, "the rest": 24}, "shares_of_the_lowest_empty_state_percent": {"Sr 4d": 52, "As 4p": 3, "As 4s": 3, "Bi 6s": 2, "Bi 6p": 2, "the rest": 38}}, "ground_state": {"method": "r²SCAN+rVV10", "program": "our DFT code", "energy_above_hull_meV_per_atom": 0, "magnetic_order": "antiferromagnetic"}, "notes_on_the_results": {"notes": ["The remaining notes are on the crystal's structure and ground state.", "Each spin is spread over several atoms or lies between them. The spin density's absolute value adds up to 0.91 μB per formula unit, and the moments within atomic spheres, without their signs, to 0.15. The state that counts as parallel spins has a net moment of 1.00 μB per formula unit.", "The ground state's band edges weren't searched for again with spin–orbit coupling, so its gap with that may be too wide."]}, "run_times": {"this_property": ["Our DFT code, r²SCAN+rVV10 single point with density of states, 2 runs (32 atoms, 3×3×3 k-mesh, 180-point k-mesh for the density of states, spin-polarised): 3.1 to 6.3 min each on 16 vCPUs (Intel Xeon).", "Of these, the runs added for the analysis of the shells (methods run: r²SCAN+rVV10) used 50 vCPU-minutes.", "Of these, the runs added for the analysis of the band edges (methods run: r²SCAN+rVV10) used 1.7 vCPU-hours.", "A calculation may also rest on runs that weren't added for it."]}}